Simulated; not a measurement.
{"formula": "LaOS", "space_group": "I4/mmm", "property": "spin–orbit splittings at the band edges", "method": {"name": "r²SCAN with spin–orbit coupling", "program": "dft", "known_error": "In our tests on 11 semiconductors with no atom heavier than tellurium, r²SCAN's split-off energies were typically 5% under the measured ones (in Carrier and Wei, arXiv:cond-mat/0403409), while its gaps are usually too narrow, and its spin splittings have had only one test against measurement (Sakano et al., arXiv:1205.3005)."}, "notes": ["The bands, and so the gap, were made self-consistent with spin–orbit coupling, with no atom moved.", "The crystal has an inversion, which with time reversal keeps every level twofold, so no band's spins are split.", "Coordinates of k are in the reciprocal axes of the conventional cell.", "The remaining notes are on the crystal's structure and ground state.", "The gap in r²SCAN is typically 20 to 30% too narrow, by our tests."], "caution": "The crystal's structure or ground state is in some doubt; see the notes after the results.", "structure": {"cell": {"a": 4.055, "c": 15.046}, "sites": [["La", "4e", 0, 0, 0.1666], ["O", "4d", 0, 0.5, 0.25], ["S", "4e", 0, 0, 0.4302]], "relaxed_in": "r²SCAN", "starting_structure": "a calculated one from the Alexandria database"}, "values": {"r²SCAN_gap_without_the_coupling_eV": 2.2, "r²SCAN_gap_with_the_coupling_eV": 2.14, "valence_top_at": "zone-boundary point k = (0, 0, 1)", "conduction_bottom_at": "zone-boundary point k = (0, 0, 1)", "valence_spin_splitting_meV": 0, "valence_spin_splitting_coefficient_α_eV_Å": 0, "conduction_spin_splitting_meV": 0, "conduction_spin_splitting_coefficient_α_eV_Å": 0}, "measured": ["Measured on LaSO (Cmce): band gap 2.56 eV (powder, diffuse reflectance).", "Measured on LaSO (Cmce): optical gap 2.56 eV (the onset of absorption within the sulphur pairs, at an unstated temperature, by diffuse reflectance, on a powder)."], "ground_state": {"method": "r²SCAN", "program": "dft", "energy_above_hull_meV_per_atom": 38, "magnetic_order": "none"}, "notes_on_the_results": {"notes": ["Without the coupling, neither edge is a threefold level that lies clear of the other bands, so no split-off energy is given.", "The remaining notes are on the crystal's structure and ground state.", "The crystal lies 38 meV per atom above another structure of this formula, one from the Materials Project in space group Cmce."]}, "run_times": {"this_property": ["r²SCAN+SOC single point with band energies (6 atoms, 64 k-points, with a search for the band edges over many further k-points): 8 s on 16 vCPUs (AMD EPYC)."]}}